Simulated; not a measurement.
{"formula": "EuIn2As2", "space_group": "P6_3/mmc", "property": "a calculation that gave no result", "of": "relaxed structure and ground state", "method": {"name": "r²SCAN", "program": "VASP 6.6.1", "in_general": "The crystal is relaxed with density functional theory in VASP, a plane-wave PAW code, using r²SCAN, a meta-GGA functional, with spin. DFT starts from a learned potential's guess (PET-MAD or PET-OMat) where that lies near the starting structure, and from the starting structure too where the guess goes far. A few collinear magnetic orders are tried wherever a moment survives, and the relaxation keeps the starting symmetry unless such an order lowers it. All this is at 0 K, for perfectly ordered crystals, without zero-point energy, spin–orbit coupling, a Hubbard U or long-range dispersion forces. VASP gives the energies, forces and stresses, and our own optimiser moves the atoms and the cell, with the stress corrected for the finite cutoff."}, "notes": ["Its times may leave out other runs that it had begun."], "structure": {"relaxed_in": null, "starting_structure": "a measured one from the Crystallography Open Database", "before_relaxation": {"space_group": "P6_3/mmc", "cell": {"a": 4.207, "c": 17.889}, "sites": [["Eu", "2a", 0, 0, 0], ["In", "4f", "1/3", "2/3", 0.1727], ["As", "4f", "1/3", "2/3", 0.6075]]}}, "notes_on_the_results": {"notes": ["The electrons did not reach self-consistency."]}, "run_times": {"this_calculation": ["VASP, r²SCAN single point, 3 runs (10 atoms, spin-polarised, light settings): from 13 min (25 k-points) to 35 min (128 k-points) on 4 vCPUs (AMD EPYC), summing to 81 min.", "VASP, r²SCAN single point, 9 runs (spin-polarised): from 20 min (10 atoms, 300 k-points) to 5.7 h (40 atoms, 32 k-points, light settings) on 16 vCPUs, summing to 14 h.", "VASP, r²SCAN single point (20 atoms, 200 k-points, spin-polarised): 4.8 h on 32 vCPUs (AMD EPYC).", "The learned potential PET-OMat, finite-difference Hessian to precondition DFT's relaxation, 2 runs: 8 s (10 atoms) and 12 s (20 atoms) on 4 vCPUs.", "VASP, r²SCAN relaxation, 2 runs (spin-polarised): 24 min (10 atoms, 98 k-points, 4 steps) and 81 min (20 atoms, 16 k-points, 3 steps) on 16 vCPUs (AMD EPYC).", "VASP, r²SCAN single point, unfinished (40 atoms, 32 k-points, spin-polarised, light settings): 6.0 h on 16 vCPUs (Intel Xeon).", "VASP, r²SCAN single point with band energies, with its SCF unconverged, 2 runs (10 atoms, 400 k-points, spin-polarised): 55 min to 1.8 h each on 16 vCPUs (AMD EPYC).", "VASP, check of an input that wasn't run, unfinished: 2 s on 16 vCPUs (AMD EPYC).", "Together these used 556 vCPU-hours."]}}